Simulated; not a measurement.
{"formula": "La4Au3Al", "space_group": "Pmm2", "property": "magnetic moments under pressure", "method": {"name": "r²SCAN, from cells of slightly less and more volume with the shape and atoms relaxed, at 0 K", "program": "dft", "known_error": "In our tests of r²SCAN on three strongly magnetic metals, the net moment's fall with pressure was within 12% of the measured one in two of them, but three times too small in YFe₂, and in 29 crystals whose d ln m/d ln V was 1 or more, another meta-GGA found no magnetic order in half, and typically differed by a factor of two in the rest."}, "notes": ["The values leave out spin–orbit coupling."], "caution": "Some of these results are doubtful; see the notes after them.", "structure": {"cell": {"a": 4.046, "b": 4.735, "c": 11.737}, "sites": [["La", "1a", 0, 0, 0], ["La", "1b", 0, 0.5, 0.2841], ["La", "1c", 0.5, 0, 0.5081], ["La", "1d", 0.5, 0.5, 0.7774], ["Au", "1a", 0, 0, 0.7254], ["Au", "1b", 0, 0.5, 0.5574], ["Au", "1c", 0.5, 0, 0.2191], ["Al", "1d", 0.5, 0.5, 0.07]], "relaxed_in": "r²SCAN", "starting_structure": "a calculated one from the Alexandria database"}, "values": {"log_moment_slope_with_log_volume": null, "hydrostatic_bulk_modulus_GPa": 61.1}, "ground_state": {"method": "r²SCAN", "program": "dft", "energy_above_hull_meV_per_atom": 52, "magnetic_order": "ferromagnetic", "kind_of_order_is_decided_in_this_method": false}, "notes_on_the_results": {"notes": ["With 2% less and more volume (steps of 0.02 in ln V), and the shape and atoms relaxed, in the same magnetic order, the pressure changes by +1.27 and −1.18 GPa, which is a bulk modulus of 61.1 GPa. Each 1% of volume changes a by 0.42%, b by 0.25% and c by 0.33%.", "The integral of the spin density's size, which is 0.06 μB per atom, changes by −5.46% when squeezed and by +1.98% when stretched. Those make no single slope, as where the spin state changes. The squeezed side alone gives a d ln m/d ln V of 2.73 and the stretched side 0.99, and neither counts as a result.", "The remaining notes are on the crystal's structure and ground state.", "The magnetic order is undecided, since a rougher run with opposed spins, which are slight within the atomic spheres, ended near or below parallel spins and wasn't followed up. DFT often gives a metal weak moments that the real one lacks, so this one's may not be real."]}, "run_times": {"this_property": ["r²SCAN relaxation in a fixed cell, 8 runs (8 atoms, 378 k-points, spin-polarised): from 82 s (1 step) to 2.7 min (4 steps) on 16 vCPUs (Intel Xeon), summing to 16 min."]}}